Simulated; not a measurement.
{"formula": "K3GeF7", "space_group": "P4/mbm", "property": "spin–orbit splittings at the band edges", "method": {"name": "r²SCAN with spin–orbit coupling", "program": "dft", "known_error": "In our tests on 11 semiconductors with no atom heavier than tellurium, r²SCAN's split-off energies were typically 5% under the measured ones (in Carrier and Wei, arXiv:cond-mat/0403409), while its gaps are usually too narrow, and its spin splittings have had only one test against measurement (Sakano et al., arXiv:1205.3005)."}, "notes": ["The bands, and so the gap, were made self-consistent with spin–orbit coupling, with no atom moved.", "The crystal has an inversion, which with time reversal keeps every level twofold, so no band's spins are split.", "The remaining notes are on the crystal's structure and ground state.", "The gap of a halide in r²SCAN is typically 25 to 35% too narrow, by our tests."], "values": {"r²SCAN_gap_without_the_coupling_eV": 5.85, "r²SCAN_gap_with_the_coupling_eV": 5.83, "valence_top_at": "Γ", "conduction_bottom_at": "Γ", "valence_spin_splitting_meV": 0, "valence_spin_splitting_coefficient_α_eV_Å": 0, "conduction_spin_splitting_meV": 0, "conduction_spin_splitting_coefficient_α_eV_Å": 0}, "structure": {"cell": {"a": 7.753, "c": 5.611}, "sites": [["K", "2a", 0, 0, 0], ["K", "4h", 0.1904, 0.6904, 0.5], ["Ge", "2d", 0, 0.5, 0], ["F", "2b", 0, 0, 0.5], ["F", "4g", 0.1638, 0.6638, 0], ["F", "8k", 0.3859, 0.8859, 0.2308]], "relaxed_in": "r²SCAN", "starting_structure": "a guess, made by putting other elements into another crystal's structure, and relaxing or resizing it with learned potentials"}, "ground_state": {"method": "r²SCAN", "program": "dft", "energy_above_hull_meV_per_atom": 9, "magnetic_order": "none"}, "notes_on_the_results": {"notes": ["Without the coupling, neither edge is a threefold level that lies clear of the other bands, so no split-off energy is given."]}, "run_times": {"this_property": ["r²SCAN+SOC single point with band energies (22 atoms, 36 k-points, with a search for the band edges over many further k-points): 22 s on 16 vCPUs (Intel Xeon)."]}}